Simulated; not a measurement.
{"material": "amorphous SiO₂/largely crystalline HfO₂ with an oxide layer of 75% Sn and 25% La", "family": "dipole layers between amorphous silica and largely crystalline hafnia", "design": {"dopant": "Sn", "codopant": "La", "share": 25}, "added_cations_1e14_per_cm2": {"La": 1.81, "Sn": 5.44}, "method": "Learned potentials made this structure. NEP89 quenched the two films, and PET-MAD relaxed them, and then, with every mass set to 25 u, melted the middle of the stack at 5000 K, held it at 3200 K for 4.5 ps, cooled it to 1400 K in 9 ps and then to 100 K, and relaxed it. r²SCAN at 500 eV (PAW, Γ point, dipole correction) then relaxed it for up to 12 steps, towards 0.12 eV/Å. Atoms tagged 0 stayed where the potentials put them, and those tagged 2 moved as one body. The undoped stacks' and crystalline oxides' values were calculated beforehand in the DFT code, with the same PAW files. A threshold shift is the vacuum step of a blank, which is the same stack with a layer of HfO₂, less this stack's.", "check_against_measurements": "This method missed its check: for six elements, differences between mean shifts were 0.32 V off, where 0.25 was allowed and predicting no change gives 0.44. That supports a large change's direction, and not its size. The other quantities are unchecked. No measured shift was compared for Sn.", "limits": "There is no silicon channel, gate metal or fixed charge, and the layer was put at the interface by hand. The potentials have no explicit long-range electrostatics. PET-MAD's energies favour large dipoles more than r²SCAN's do, so it probably exaggerates differences between layers. The slab's free faces can set its gap. The melt's height is fixed by an assumed volume for each oxide, which the added thickness mostly repeats.", "note": "This is one small glass. Its step scatters from glass to glass by 0.6 to 1.2 V, depending on the layer, so only the mean of many is a prediction. A state's shares are as the DFT code divides it among the atoms, and another division would give other shares.", "zero_of_the_shifts": "The blank only adds HfO₂ to HfO₂, which should shift nothing, yet its vacuum step lies 0.26 ± 0.05 V from that of the stack with no layer, for an unknown cause. So the zero of these shifts is unsure by about that much, and those from the blank were mostly more negative than the measured ones. This layer's mean shift is negative from the blank and positive from the stack with no layer, so the calculation doesn't show which way it moves a threshold.", "threshold_shift_of_all_cells_V": {"mean": -0.218, "standard_error": 0.074, "cells": 124, "mean_from_the_stack_with_no_layer": 0.048}, "r2SCAN": {"vacuum_step_hafnia_less_silica_eV": -0.789, "slab_gap_eV": 1.592, "highest_filled_state_shares": {"O": 0.95, "Si": 0.0, "Hf": 0.03, "Sn": 0.01, "La": 0.0}, "lowest_empty_state_shares": {"O": 0.54, "Si": 0.02, "Hf": 0.0, "Sn": 0.43, "La": 0.0}, "threshold_shift_V": -0.886, "largest_force_left_eV_per_angstrom": 0.279, "dopants": {"La": {"effective_coordination_number": 4.66, "oxygen_bond_angstrom": 2.38, "share_of_its_oxygens_on_Si": 0.38, "share_of_its_oxygens_on_Hf": 0.38}, "Sn": {"effective_coordination_number": 4.95, "oxygen_bond_angstrom": 2.026, "share_of_its_oxygens_on_Si": 0.2, "share_of_its_oxygens_on_Hf": 0.64}}, "Si_O_Si_bridges": 43, "oxygens_on_one_Si": 10, "O_O_bonds": 0}, "structure_from_the_learned_potentials": {"cell_angstrom": [10.5, 10.5, 30.0], "elements": "O O O Si O O O Si Si Si O O O O Si O O O O O O O O O O Si Si O O O Si Si O Si O O Si O O O Si Si Si O Si O O Si O O O O O O O O Si O Si O O Si Si O Si O Si Si O Si O O O Hf O O Hf O O Hf O O O Hf O O Hf Hf Hf O O Hf Hf O O O Hf Hf O O O O O O O Hf O Hf Hf Hf O O O O O O O Hf O O Hf O O Hf O Hf O O O Hf Hf O Hf O O O O O O O O Hf Hf O O O Sn O La Sn O O O O O Sn O O O O O O La Sn Sn O Sn", "tags": "10011101101011011000001010011010111000100000101001110010001011000011011122122111111212222111221121222212211112121222111122112111111121211222212111111111111111111111111", "positions_angstrom": [[7.374, 0.688, 12.213], [8.244, 7.063, 5.433], [1.873, 1.411, 7.252], [2.232, 5.058, 13.681], [3.483, 5.632, 12.792], [2.3, 6.207, 10.434], [1.326, 9.439, 7.521], [6.243, 5.104, 10.722], [10.033, 2.843, 9.845], [7.905, 9.722, 8.729], [7.954, 2.977, 13.201], [9.821, 8.393, 6.711], [8.977, 9.139, 12.426], [1.726, 3.726, 12.87], [4.308, 3.884, 6.642], [2.256, 1.357, 11.678], [5.884, 3.527, 10.268], [9.495, 9.501, 9.058], [7.973, 9.884, 5.518], [5.726, 4.216, 5.918], [7.394, 2.097, 5.786], [3.8, 10.243, 7.747], [10.119, 8.575, 15.103], [7.485, 3.846, 7.835], [7.323, 5.728, 9.674], [7.238, 3.66, 6.222], [0.405, 1.994, 7.002], [0.994, 3.143, 10.381], [6.54, 5.2, 12.293], [1.698, 5.361, 7.988], [4.727, 8.816, 12.682], [2.68, 9.256, 8.369], [3.429, 3.637, 10.879], [2.597, 10.283, 11.485], [9.113, 2.037, 10.883], [7.784, 0.582, 7.848], [1.443, 4.853, 6.458], [3.001, 4.612, 5.947], [6.63, 4.319, 14.88], [8.394, 4.509, 5.443], [8.338, 4.94, 8.693], [3.43, 1.327, 7.642], [1.965, 6.646, 8.927], [0.536, 7.417, 8.984], [7.589, 9.62, 11.804], [4.382, 4.26, 8.245], [9.398, 4.298, 9.681], [0.031, 8.687, 8.114], [7.431, 8.528, 7.69], [2.515, 9.785, 9.917], [3.963, 7.868, 11.625], [4.078, 10.217, 12.196], [0.649, 3.451, 6.365], [0.347, 5.81, 5.654], [7.232, 9.611, 10.178], [4.195, 2.248, 6.554], [9.213, 5.822, 5.97], [9.158, 5.789, 7.596], [8.186, 3.876, 14.597], [9.852, 1.128, 6.122], [4.589, 8.236, 14.184], [2.103, 2.933, 11.508], [8.248, 0.815, 6.294], [3.086, 7.684, 8.309], [8.273, 8.459, 6.275], [10.147, 2.132, 8.397], [3.634, 6.34, 11.336], [4.393, 3.339, 9.605], [3.798, 1.894, 9.114], [8.615, 1.703, 12.395], [1.169, 6.266, 13.863], [4.852, 5.862, 10.404], [9.172, 1.028, 22.291], [5.249, 9.865, 22.992], [5.417, 1.482, 14.17], [3.975, 2.722, 24.189], [5.448, 6.185, 22.679], [4.91, 6.159, 20.51], [9.599, 7.856, 21.917], [2.33, 3.966, 20.65], [0.861, 2.433, 17.047], [9.737, 5.889, 20.434], [9.754, 7.845, 18.371], [2.868, 7.748, 23.936], [7.496, 6.236, 19.122], [1.08, 4.398, 22.496], [5.342, 2.652, 22.649], [7.802, 0.985, 23.827], [0.411, 6.394, 22.479], [5.314, 0.894, 19.051], [2.506, 9.32, 20.487], [7.071, 0.208, 19.969], [2.628, 4.401, 23.799], [3.429, 9.703, 24.384], [8.873, 3.775, 21.914], [7.294, 6.8, 21.663], [0.01, 2.596, 22.756], [3.66, 0.511, 20.194], [6.048, 8.134, 23.481], [6.897, 5.973, 24.176], [3.834, 4.305, 22.153], [6.363, 4.371, 22.272], [6.34, 4.024, 19.151], [8.762, 9.506, 23.789], [1.174, 8.343, 23.026], [0.181, 5.972, 18.614], [1.604, 9.214, 17.017], [8.627, 8.968, 16.893], [8.182, 4.322, 19.982], [8.023, 7.607, 23.35], [3.823, 2.651, 20.048], [9.171, 2.655, 24.309], [6.472, 2.004, 16.965], [1.497, 2.731, 24.361], [1.599, 6.156, 24.24], [1.152, 0.739, 22.821], [9.478, 0.258, 17.188], [8.42, 7.798, 20.148], [5.185, 9.769, 20.848], [5.539, 6.618, 16.497], [10.26, 9.835, 22.228], [3.902, 7.775, 22.278], [7.018, 9.499, 15.815], [2.273, 3.973, 16.957], [6.186, 0.042, 24.567], [5.562, 6.005, 18.486], [10.202, 9.74, 20.223], [1.107, 2.514, 20.952], [4.067, 10.187, 16.4], [3.33, 7.441, 20.299], [9.321, 2.222, 17.514], [4.141, 4.571, 17.834], [7.934, 4.299, 23.674], [8.418, 7.027, 16.103], [6.465, 0.924, 22.262], [2.052, 6.105, 21.159], [2.214, 0.555, 18.702], [6.696, 2.738, 24.157], [9.327, 6.031, 23.687], [3.852, 0.926, 22.313], [4.053, 6.013, 24.198], [0.167, 9.927, 13.658], [2.728, 1.121, 23.96], [8.171, 1.918, 19.386], [1.477, 0.362, 14.839], [0.685, 5.627, 16.641], [10.16, 6.539, 15.152], [2.797, 4.631, 15.134], [6.664, 6.81, 14.555], [5.591, 3.32, 13.353], [8.834, 3.029, 15.784], [9.437, 4.141, 18.477], [7.79, 9.388, 21.267], [1.686, 7.31, 18.959], [9.819, 1.175, 13.279], [2.197, 0.684, 16.63], [8.974, 5.231, 14.195], [4.286, 7.619, 18.51], [1.498, 9.441, 12.301], [6.36, 8.743, 12.472], [1.688, 4.579, 18.845], [7.539, 9.207, 18.699], [3.53, 7.898, 16.305], [5.766, 0.544, 15.828], [1.081, 9.281, 18.922], [3.479, 2.3, 16.904], [5.071, 2.754, 18.232]]}, "structure_after_r2SCAN": {"cell_angstrom": [10.5, 10.5, 30.0], "elements": "O O O Si O O O Si Si Si O O O O Si O O O O O O O O O O Si Si O O O Si Si O Si O O Si O O O Si Si Si O Si O O Si O O O O O O O O Si O Si O O Si Si O Si O Si Si O Si O O O Hf O O Hf O O Hf O O O Hf O O Hf Hf Hf O O Hf Hf O O O Hf Hf O O O O O O O Hf O Hf Hf Hf O O O O O O O Hf O O Hf O O Hf O Hf O O O Hf Hf O Hf O O O O O O O O Hf Hf O O O Sn O La Sn O O O O O Sn O O O O O O La Sn Sn O Sn", "tags": "10011101101011011000001010011010111000100000101001110010001011000011011122122111111212222111221121222212211112121222111122112111111121211222212111111111111111111111111", "positions_angstrom": [[7.393, 0.86, 12.147], [8.244, 7.063, 5.433], [1.873, 1.411, 7.252], [2.311, 5.154, 13.562], [3.601, 5.666, 12.687], [2.329, 6.199, 10.423], [1.326, 9.439, 7.521], [6.205, 5.011, 10.6], [10.136, 2.883, 9.821], [7.905, 9.722, 8.729], [8.045, 3.069, 13.202], [9.821, 8.393, 6.711], [8.971, 9.287, 12.364], [1.722, 3.841, 12.769], [4.308, 3.884, 6.642], [2.113, 1.396, 11.636], [5.932, 3.449, 10.162], [9.495, 9.501, 9.058], [7.973, 9.884, 5.518], [5.726, 4.216, 5.918], [7.394, 2.097, 5.786], [3.8, 10.243, 7.747], [10.247, 8.656, 14.979], [7.485, 3.846, 7.835], [7.351, 5.718, 9.72], [7.238, 3.66, 6.222], [0.405, 1.994, 7.002], [1.128, 3.272, 10.229], [6.376, 4.978, 12.224], [1.698, 5.361, 7.988], [4.704, 8.894, 12.573], [2.68, 9.256, 8.369], [3.561, 3.562, 10.95], [2.541, 10.339, 11.431], [9.368, 2.06, 10.97], [7.784, 0.582, 7.848], [1.443, 4.853, 6.458], [3.001, 4.612, 5.947], [6.826, 4.508, 14.822], [8.394, 4.509, 5.443], [8.338, 4.94, 8.693], [3.43, 1.327, 7.642], [1.965, 6.646, 8.927], [0.536, 7.417, 8.984], [7.583, 9.765, 11.765], [4.382, 4.26, 8.245], [9.381, 4.282, 9.692], [0.031, 8.687, 8.114], [7.431, 8.528, 7.69], [2.488, 9.832, 9.882], [4.082, 7.92, 11.448], [4.029, 10.29, 12.124], [0.649, 3.451, 6.365], [0.347, 5.81, 5.654], [7.202, 9.693, 10.161], [4.195, 2.248, 6.554], [9.213, 5.822, 5.97], [9.158, 5.789, 7.596], [8.398, 4.029, 14.595], [9.852, 1.128, 6.122], [4.537, 8.269, 14.038], [2.122, 2.985, 11.453], [8.248, 0.815, 6.294], [3.086, 7.684, 8.309], [8.273, 8.459, 6.275], [10.147, 2.132, 8.397], [3.697, 6.394, 11.248], [4.405, 3.308, 9.578], [3.798, 1.894, 9.114], [8.719, 1.75, 12.414], [1.31, 6.405, 13.757], [4.876, 5.843, 10.302], [9.295, 1.085, 22.049], [5.372, 9.922, 22.75], [5.222, 1.765, 13.906], [4.098, 2.779, 23.948], [5.571, 6.242, 22.437], [5.004, 6.208, 20.257], [9.71, 7.942, 21.72], [2.478, 4.029, 20.435], [1.003, 2.505, 16.867], [9.867, 6.087, 20.201], [9.925, 7.929, 18.096], [2.991, 7.805, 23.694], [7.613, 6.422, 18.842], [1.203, 4.455, 22.254], [5.465, 2.709, 22.407], [7.925, 1.042, 23.585], [0.533, 6.452, 22.237], [5.379, 0.937, 18.731], [2.546, 9.395, 20.251], [7.081, 0.207, 19.748], [2.751, 4.458, 23.557], [3.552, 9.76, 24.142], [9.027, 3.886, 21.678], [7.488, 6.74, 21.395], [0.132, 2.653, 22.514], [3.728, 0.598, 19.965], [6.17, 8.191, 23.239], [7.02, 6.03, 23.935], [3.957, 4.362, 21.912], [6.485, 4.428, 22.03], [6.537, 4.114, 18.91], [8.885, 9.564, 23.548], [1.296, 8.4, 22.784], [0.383, 6.039, 18.443], [1.705, 9.325, 16.771], [8.73, 9.111, 16.712], [8.247, 4.705, 19.898], [8.146, 7.664, 23.109], [3.998, 2.726, 19.823], [9.294, 2.712, 24.067], [6.49, 2.183, 16.577], [1.62, 2.788, 24.119], [1.721, 6.214, 23.998], [1.275, 0.796, 22.579], [9.694, 0.321, 16.968], [8.59, 7.936, 19.919], [5.206, 9.825, 20.581], [5.616, 6.751, 16.295], [10.382, 9.892, 21.986], [4.024, 7.832, 22.036], [7.125, 9.71, 15.533], [2.414, 4.001, 16.772], [6.308, 0.099, 24.325], [5.682, 6.1, 18.274], [10.235, 9.704, 19.975], [1.295, 2.547, 20.711], [4.109, 10.25, 16.057], [3.45, 7.544, 20.061], [9.48, 2.274, 17.483], [4.299, 4.648, 17.604], [8.057, 4.356, 23.432], [8.502, 7.154, 15.898], [6.588, 0.981, 22.021], [2.115, 6.185, 20.83], [2.281, 0.627, 18.477], [6.818, 2.795, 23.915], [9.45, 6.088, 23.445], [3.974, 0.983, 22.071], [4.176, 6.07, 23.956], [0.246, 10.016, 13.599], [2.85, 1.179, 23.718], [8.248, 1.668, 19.03], [1.613, 0.489, 14.61], [0.757, 5.67, 16.458], [10.271, 6.644, 15.018], [2.938, 4.704, 14.971], [6.72, 7.104, 14.465], [5.977, 3.427, 13.392], [8.973, 3.18, 15.782], [9.546, 4.174, 18.484], [7.796, 9.381, 21.069], [1.897, 7.401, 18.589], [9.776, 1.239, 13.452], [2.274, 0.787, 16.423], [9.205, 5.284, 14.022], [4.464, 7.759, 18.314], [1.492, 9.419, 12.213], [6.347, 8.923, 12.452], [1.845, 4.629, 18.618], [7.654, 9.27, 18.451], [3.494, 7.902, 16.198], [5.76, 0.666, 15.619], [1.155, 9.35, 18.669], [3.613, 2.356, 16.701], [5.224, 2.848, 18.033]]}, "run_times": ["melt and quench of 2 cells with the learned potential PET-MAD, 64 runs (167 atoms): 2,199 to 6,487 s each on 4 vCPUs (AMD EPYC, Intel Xeon).", "r²SCAN relaxation, 127 runs (167 atoms): 126 to 1,233 s each on 16 vCPUs (AMD EPYC, Intel Xeon).", "HSE06 single point, 4 runs (167 atoms): 661 to 1,401 s each on 16 vCPUs (AMD EPYC, Intel Xeon)."]}